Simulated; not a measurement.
{"formula": "Ca2LaAg", "space_group": "P4mm", "property": "magnetic moments under pressure", "method": {"name": "r²SCAN, from cells of slightly less and more volume with the shape and atoms relaxed, at 0 K", "program": "dft", "known_error": "In our tests of r²SCAN on three strongly magnetic metals, the net moment's fall with pressure was within 12% of the measured one in two of them, but three times too small in YFe₂, and in 29 crystals whose d ln m/d ln V was 1 or more, another meta-GGA found no magnetic order in half, and typically differed by a factor of two in the rest."}, "notes": ["The remaining notes are on the crystal's structure and ground state.", "r²SCAN can give a metal moments that are too large, or that the real one lacks, and can choose the wrong order."], "caution": "The crystal's structure or ground state is in some doubt; see the notes after the results.", "structure": {"cell": {"a": 3.779, "c": 9.587}, "sites": [["Ca", "1a", 0, 0, 0], ["Ca", "1b", 0.5, 0.5, 0.3156], ["La", "1a", 0, 0, 0.6183], ["Ag", "1b", 0.5, 0.5, 0.8171]], "relaxed_in": "r²SCAN", "starting_structure": "a calculated one from the Alexandria database"}, "values": {"log_moment_slope_with_log_volume": 0.48, "hydrostatic_bulk_modulus_GPa": 25.8}, "ground_state": {"method": "r²SCAN", "program": "dft", "energy_above_hull_meV_per_atom": 55, "magnetic_order": "ferromagnetic", "kind_of_order_is_decided_in_this_method": false}, "notes_on_the_results": {"notes": ["With 2% less and more volume (steps of 0.02 in ln V), and the shape and atoms relaxed, in the same magnetic order, the pressure changes by +0.54 and −0.49 GPa, which is a bulk modulus of 25.8 GPa. Each 1% of volume changes a by 0.28% and c by 0.43%.", "The integral of the spin density's size, which is 0.34 μB per atom, changes by −0.93% when squeezed and by +0.99% when stretched, so d ln m/d ln V is 0.48. The net moment changes by −0.022 and +0.018 μB per formula unit.", "The remaining notes are on the crystal's structure and ground state.", "In its magnetic order, a distortion shifts atoms by up to 0.06 Å, which is averaged out in the structure that is given."]}, "run_times": {"this_property": ["r²SCAN relaxation in a fixed cell, 6 runs (8 atoms, 320 k-points, spin-polarised): from 2.5 min (2 steps) to 4.3 min (3 steps) on 16 vCPUs (Intel Xeon), summing to 22 min."]}}